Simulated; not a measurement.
{"formula": "FeOCl", "space_group": "Pmmn", "property": "the elastic constants, and the bulk, shear and Young's moduli", "method": {"name": "small strains, starting from the crystal as relaxed in PBEsol", "program": "our DFT code", "run_in": "PBEsol", "as_run": ["Our DFT code strained the relaxed crystal, in PBEsol."], "by_quantity": ["bulk modulus: PBEsol, Hill's mean"], "in_general": "The cell is strained slightly along each independent direction, its atoms are relaxed, and the elastic constants are read from the stresses, in the ground state's own method and magnetic order. The moduli are Hill's means for a dense polycrystal at 0 K. They say how a perfect crystal gives at first, and nothing of when it yields or breaks. Our DFT code, VASP or ABINIT gives the forces and stresses, and our own scripts fit the constants to them. Outside our DFT code they also relax the atoms, and they correct VASP's stress for its cutoff."}, "notes": ["Our DFT code strained the relaxed crystal, in PBEsol."], "caution": "Some of these results are doubtful; see the notes after them.", "structure": {"origin_choice": 2, "cell": {"a": 3.324, "b": 3.64, "c": 8.16}, "sites": [["Fe", "2a", 0.25, 0.25, 0.1148], ["O", "2b", 0.25, 0.75, 0.0495], ["Cl", "2b", 0.25, 0.75, 0.685]], "relaxed_in": "PBEsol", "starting_structure": "a measured one from the Crystallography Open Database"}, "values": {"bulk_modulus_in_GPa": 24, "shear_modulus_in_GPa": 15, "Young's_modulus_in_GPa": 37}, "notes_on_the_results": {"notes": ["Elastic constants in GPa (atoms relaxed under strains of about 1%, x along a and y in the plane of a and b, averaged over magnetic domains): C₁₁ = 120, C₁₂ = 47.3, C₁₃ = 3.5, C₂₂ = 135, C₂₃ = 2.2, C₃₃ = 7.6, C₄₄ = 2.6, C₅₅ = 3.8, C₆₆ = 44.5.", "A polycrystal, by Hill's mean: bulk modulus 24.2 GPa, shear modulus 14.9 GPa, Young's modulus 37.1 GPa, Poisson's ratio 0.24. The crystal is so anisotropic that the mean is only a rough guide, since Reuss's and Voigt's bounds put the bulk modulus between 7.4 and 41.0 GPa and the shear modulus between 5.6 and 24.2 GPa."]}, "run_times": {"this_calculation": ["Our DFT code, PBEsol relaxation in a fixed cell for the elastic constants, 9 runs (12 atoms, 1,152 k-points, spin-polarised): from 23 s (1 step) to 3.7 min (6 steps) on 16 vCPUs, summing to 19 min.", "Our DFT code, PBEsol single point for the elastic constants (12 atoms, 1,152 k-points, spin-polarised): 29 s on 16 vCPUs (Intel Xeon).", "Together these used 5.2 vCPU-hours."]}}